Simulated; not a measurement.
{"formula": "YRu2Ge2", "space_group": "I4/mmm", "property": "vacancy", "of": {"defect": "Ru vacancy", "charge": 0}, "method": {"name": "r²SCAN supercell, relaxed in a fixed cell", "program": "dft", "known_error": "In 25 pure metals the vacancy's energy was 0.3 eV from the measured one on average and up to 1.1 eV off; no alloy or metallic compound was checked, and of magnetic compounds only two oxides, whose O vacancies were 0.3 and 0.9 eV too high."}, "notes": ["It is in a supercell of 50 atoms that repeats every 9.5 Å.", "In the compound the chemical potential of Ru is at most its element's, and wherever it is lower, the vacancy costs less by as much."], "structure": {"cell": {"a": 4.242, "c": 9.803}, "sites": [["Y", "2a", 0, 0, 0], ["Ru", "4d", 0, 0.5, 0.25], ["Ge", "4e", 0, 0, 0.3687]], "relaxed_in": "r²SCAN", "starting_structure": "a measured one from the Crystallography Open Database"}, "values": {"formation_energy_with_its_atom_put_in_its_element_eV": 1.45, "the_same_with_no_atom_moved_eV": 1.72, "element_as": "hcp Ru (space group P6_3/mmc)", "change_of_net_moment_muB": 0.0}, "ground_state": {"method": "r²SCAN", "program": "dft", "energy_above_hull_meV_per_atom": 0, "magnetic_order": "none"}, "notes_on_the_results": {"notes": ["Relaxing moves the nearest atoms: 4 Ge by 0.19 Å inwards.", "A learned potential (PET-OMat) gave DFT its first guess, and found no other low minimum by pushing the atoms around this vacancy."]}, "run_times": {"this_property": ["The learned potential PET-OMat, relaxations of a supercell with a vacancy (49 atoms, 1 defect position): 36 s on 16 vCPUs (AMD EPYC).", "r²SCAN relaxation in a fixed cell, 2 runs (18 k-points, 4 steps): 30 s (50 atoms) and 39 s (49 atoms) on 16 vCPUs (AMD EPYC).", "r²SCAN single point, 4 runs (49 atoms): from 36 s (18 k-points) to 4.2 min (180 k-points) on 16 vCPUs (AMD EPYC), summing to 6.9 min.", "r²SCAN single point, 2 runs (5 atoms): 10 s (180 k-points) and 42 s (1,800 k-points) on 4 vCPUs (AMD EPYC).", "Together these used 2.4 vCPU-hours.", "Its runs, timed or not, include those on the perfect crystal, but not any shared ones behind its element's energy."]}}